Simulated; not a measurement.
{"material": "amorphous Hf₅₁Al₃₄La₁₅ oxide", "nominal_atomic_percent": {"Al": 12.34, "Hf": 18.51, "La": 5.44, "O": 63.7}, "how_its_cells_were_made": "The learned potential PET-MAD-S 1.6 cooled 6 melts of about 101 atoms (starting temperature 4200 to 4500 K) at 92 to 98 K/ps, with its pressure corrected to DFT's, to 45% of their starting temperature, and then to 300 K in a few ps. VASP, in r²SCAN+rVV10 without spin, then relaxed each glass's atoms and volume at 0 K. Springs kept the hot anions from pairing. So fast a quench leaves more disorder than a real glass has, and the composition may really crystallise or unmix.", "cell": "Number 1 of 6. One cell's values scatter about the glass's.", "atoms_in_the_cell": {"Al": 12, "Hf": 18, "La": 6, "O": 63}, "structure": {"method": "A learned potential's quench, last relaxed in r²SCAN+rVV10 by our DFT code.", "cubic_cell_side_angstrom": 10.755, "positions_angstrom": {"Al": [[5.78, 1.42, 3.25], [4.64, 5.89, 4.51], [3.09, 8.5, 2.66], [5.23, 10.13, 1.15], [1.45, 3.5, 10.72], [9.01, 1.14, 6.8], [7.22, 4.36, 2.58], [6.55, 8.41, 4.95], [6.47, 3.48, 5.52], [9.84, 2.49, 1.24], [10.72, 2.13, 4.18], [8.29, 3.25, 8.09]], "Hf": [[9.41, 8.0, 4.25], [6.81, 2.3, 0.37], [1.07, 5.7, 1.93], [5.43, 0.48, 6.72], [1.64, 5.32, 4.96], [8.18, 9.31, 7.81], [4.06, 3.76, 1.83], [0.55, 8.74, 0.94], [4.28, 8.14, 6.78], [3.45, 2.52, 5.05], [5.79, 8.19, 9.67], [9.25, 4.55, 5.64], [5.99, 7.04, 2.06], [10.67, 0.5, 9.5], [2.99, 6.89, 10.22], [1.33, 4.22, 8.02], [7.38, 6.37, 7.3], [8.23, 9.93, 0.97]], "La": [[3.44, 0.63, 9.43], [0.58, 7.57, 7.68], [1.26, 10.58, 6.02], [2.02, 0.79, 2.18], [8.9, 5.48, 10.45], [4.88, 4.24, 8.76]], "O": [[5.4, 0.89, 0.18], [4.79, 4.13, 5.12], [0.34, 5.44, 6.53], [2.54, 5.06, 0.47], [6.47, 4.56, 7.0], [2.62, 4.68, 3.25], [7.23, 7.93, 3.44], [3.98, 9.99, 2.35], [9.5, 9.04, 2.29], [6.49, 8.75, 0.98], [6.58, 0.16, 2.32], [7.55, 5.86, 1.66], [8.12, 2.79, 6.35], [5.26, 9.49, 5.44], [7.43, 0.37, 7.09], [8.56, 1.12, 0.46], [4.28, 9.28, 10.54], [6.21, 2.86, 2.32], [3.51, 0.85, 6.02], [1.48, 9.29, 2.82], [1.44, 0.57, 8.28], [10.36, 1.55, 2.61], [10.5, 6.79, 0.91], [4.9, 6.77, 0.34], [9.9, 10.34, 7.66], [6.88, 6.27, 9.27], [5.9, 1.79, 5.0], [8.68, 6.39, 5.42], [9.56, 2.02, 8.28], [9.02, 7.5, 8.08], [9.82, 9.57, 10.48], [5.43, 5.2, 2.91], [7.65, 4.14, 4.29], [5.03, 2.03, 7.93], [1.39, 8.01, 9.84], [10.68, 3.84, 4.5], [0.19, 4.46, 9.61], [3.2, 6.43, 5.53], [8.38, 3.52, 1.33], [4.33, 7.42, 3.34], [7.4, 9.56, 9.66], [1.67, 1.71, 4.36], [8.91, 4.85, 7.73], [10.05, 1.14, 5.42], [0.38, 6.42, 3.72], [4.3, 7.21, 8.59], [2.31, 7.44, 1.43], [2.73, 2.58, 0.92], [1.41, 10.48, 0.17], [2.43, 8.74, 6.84], [4.67, 9.9, 7.99], [6.45, 8.19, 7.6], [4.05, 2.03, 3.11], [0.26, 3.99, 1.44], [5.21, 3.73, 0.2], [7.3, 3.31, 9.48], [2.33, 5.79, 8.51], [5.8, 6.86, 5.6], [8.1, 8.91, 5.63], [2.52, 3.12, 9.15], [0.24, 2.08, 10.68], [10.75, 8.61, 5.48], [2.25, 3.7, 6.17]]}}, "density": {"method": "The volume that VASP's r²SCAN+rVV10 gave after the learned potential's quench.", "known_error": "It was 4% from the measured density (root mean square) in 45 oxide glasses and dense films.", "g_per_cm3": 7.18}, "thermal_conductivity": {"method": "Calculated by the harmonic theory of Allen and Feldman, in r²SCAN+rVV10 without spin, by our plane-wave PAW DFT code. That relaxed the cell's atoms again at its volume, to 0.003 eV/Å, and found its force constants by perturbation theory, at 500 eV and Γ. They were interpolated to 4×4×4 wavevectors, with the long-ranged forces of the Born charges. A mode's diffusivity sums its couplings to the others by the heat flux, and we gave that sum's delta function a Gaussian's standard deviation of 1.2 meV, which is four spacings of the lower half of the modes. The modes have Bose–Einstein statistics, and the structure is frozen at every temperature. Anharmonicity, the long free paths of sound waves, any electrons' heat and a film's interfaces are left out.", "known_error": "It usually reads low, and it failed its check on films. For about 55 bulk oxide glasses at room temperature, it gave a median 0.8 of the measured value, and 0.65 to 1.1 for eight in ten. About a quarter of those were measured as diffusivities, which we multiplied by our own heat capacities. For 19 oxide and nitride films the median was 0.8 too, but that range was 0.5 to 1.6, and it predicted the changes between one laboratory's films no better than assuming none. In–Zn and In–Ga–Zn oxides read 0.45 to 0.75, and no oxide of Hf or Zr could be checked. Other temperatures are nearly unchecked, and the cold values can be much lower still, as Si₃N₄'s was at 100 K.", "at_300_k_w_per_m_k": 0.799, "along_x_y_and_z_at_300_k_w_per_m_k": [0.834, 0.78, 0.782], "by_temperature_w_per_m_k": {"100 K": 0.367, "150 K": 0.522, "200 K": 0.644, "250 K": 0.733, "300 K": 0.799, "400 K": 0.881, "500 K": 0.927, "600 K": 0.955}}, "dielectric_response": {"method": "Perturbation theory in r²SCAN+rVV10 by our DFT code, on a shifted 2×2×2 mesh, with the ions' part from the harmonic modes at Γ. One soft mode can dominate that part in a cell.", "known_error": "These weren't themselves checked against measurements. In 356 oxide cells both constants were a median 2% above those of a method in VASP, whose static constant erred by about 25% against measured oxides. That one was 1.6 to 1.8 times too high for five of nine films with much La or Zr, and only 0.4 to 0.6 of the four highest measured constants, those of Nb₂O₅, SrTa₂O₆, LaLuO₃ and a bismuth borate.", "electronic_dielectric_constant": 3.89, "static_dielectric_constant": 17.5, "mean_born_charges_e": {"Al": 2.89, "Hf": 4.8, "La": 4.23, "O": -2.32}}, "run_times": ["r²SCAN+rVV10 relaxation, perturbation theory with a field and Allen–Feldman sums in our DFT code (99 atoms): 793 s on 16 vCPUs (AMD EPYC)."]}